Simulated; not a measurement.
{"formula": "RbSiSe3", "space_group": "P-1", "property": "electric field gradients and quadrupole couplings", "method": {"name": "r²SCAN+rVV10", "program": "dft", "known_error": "In our tests on 74 crystals, 83 quadrupole couplings of various elements lay typically 10% from the measured ones, and within 25% four times in five, though small ones can be far off."}, "notes": ["The gradients are for atoms at rest. Vzz is the tensor's principal value of largest size. A coupling is the size of eQVzz/h, for the isotope's tabulated quadrupole moment Q (Stone, IAEA, INDC(NDS)-0833, 2021). A site's number counts its element's sites in the structure's order.", "The remaining notes are on the crystal's structure and ground state.", "The gap in r²SCAN+rVV10 is typically 20 to 30% too narrow, by our tests."], "caution": "Some of these results are doubtful; see the notes after them.", "structure": {"cell": {"a": 6.773, "b": 7.249, "c": 7.265, "alpha": 103.9, "beta": 100.78, "gamma": 114.94}, "sites": [["Rb", "2i", 0.2241, 0.3391, 0.1812], ["Si", "2i", 0.1468, 0.8871, 0.4395], ["Se", "2i", 0.1928, 0.6613, 0.6013], ["Se", "2i", 0.2427, 0.2155, 0.678], ["Se", "2i", 0.3013, 0.8962, 0.1989]], "relaxed_in": "r²SCAN+rVV10", "starting_structure": "a calculated one from the Alexandria database"}, "values": {"sites": {"Rb": {"Vzz_1e21_V_per_m2": 1.9, "asymmetry": 0.56, "Vzz_axis": "at 55° to its shortest bond (to Se)", "isotope": "87Rb", "quadrupole_coupling_size_MHz": 6.14, "highest_NQR_line_MHz": 3.23}, "Si": {"Vzz_1e21_V_per_m2": -3.05, "asymmetry": 0.34}, "Se1": {"Vzz_1e21_V_per_m2": -50.5, "asymmetry": 0.84}, "Se2": {"Vzz_1e21_V_per_m2": -29.4, "asymmetry": 0.69}, "Se3": {"Vzz_1e21_V_per_m2": 28.4, "asymmetry": 0.42}}}, "ground_state": {"method": "r²SCAN+rVV10", "program": "dft", "energy_above_hull_meV_per_atom": 35, "magnetic_order": "none"}, "notes_on_the_results": {"notes": ["Where the asymmetry is near 1, Vzz's sign and axis say little."]}, "run_times": {"this_property": ["r²SCAN+rVV10 single point with electric field gradients (10 atoms, 150 k-points): 18 s on 16 vCPUs (Intel Xeon)."]}}